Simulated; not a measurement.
{"formula": "SnSe", "space_group": "Pnma", "property": "the gap in a hybrid that is tuned to an exact condition in this crystal", "method": {"name": "an optimally tuned hybrid, starting from the crystal as relaxed in r²SCAN+rVV10", "program": "Our DFT code; Quantum ESPRESSO 7.5 and the patched development version 8.0dev_s227 for the tuning; Wannier90 4.0.3", "run_in": "an optimally tuned hybrid with spin–orbit coupling", "in_general": "It is a PBE-based variant of Wing et al.'s hybrid (arXiv:2012.03278). Exact exchange has a share 1/ε∞ at long range. At short range it is tuned until removing an electron from a valence Wannier function costs its level's depth. Elements beyond Ni bring spin–orbit coupling. On 16 simple solids' measured cells, ours missed measured gaps by 0.13 eV on average, 0.4 at worst, allowing for omitted zero-point motion. Quantum ESPRESSO gives the energies, Wannier90 the function, pydefect the images' term and our DFT code the bands. Our own scripts find the share and the function's level and spread, and take spin–orbit coupling and off-mesh edges from a simpler hybrid.", "caveats": ["With r²SCAN's permittivity in place of a hybrid's, this version's gaps lay 0.1 eV under the published method's on average in 16 solids, and 0.3 eV under at most."]}, "notes": ["The crystal as relaxed in r²SCAN+rVV10 was calculated, with no atom moved, in a hybrid based on PBE whose share of exact exchange changes smoothly with the distance between electrons, from one value to another, and is half-way at 1.3 Å. That distance, set by a range parameter of 0.2 per bohr, is held fixed. Quantum ESPRESSO and Wannier90 tuned the share, and our DFT code gave the bands."], "values": {"band_gap_by_the_optimally_tuned_hybrid_in_eV": 1.01, "excess_of_the_least_direct_gap_over_the_band_gap_by_the_optimally_tuned_hybrid_in_eV": 0.32, "tuned_share_of_exact_exchange_at_short_range_in_%": 24.3, "spread_of_the_Wannier_function_that_it's_tuned_on_in_Å²": 5.45}, "structure": {"cell": {"a": 11.528, "b": 4.121, "c": 4.576}, "sites": [["Sn", "4c", 0.1179, 0.25, 0.1161], ["Se", "4c", 0.3536, 0.25, 0.0145]], "relaxed_in": "r²SCAN+rVV10", "starting_structure": "a calculated one from the Materials Project"}, "notes_on_the_results": {"notes": ["At long range the share is 6.6%, the inverse of the electronic permittivity, which by perturbation theory in r²SCAN is 15.1, the mean of the principal values 14.3, 14.7 and 16.3.", "The share at short range was tuned on a Wannier function of the topmost isolated valence bands (3 per formula unit), the one whose mean level was highest in a first trial. Its centre is 0.52 Å from Se, and its spread is 5.45 Å².", "In exact theory, taking an electron out of the highest filled level costs just that level's depth. A solid's bands are too spread out to show whether a hybrid obeys this, so it is asked of the function. In a cell of 48 atoms, with 0.12 eV added for the hole's periodic images, taking the electron out cost 0.02 eV more than the depth at a share of 23%, and 0.04 eV less than the depth at a share of 27%. A straight line through those gives the tuned share, 24.3%. An error of a tenth in the images' term would move that by 0.9 points.", "Band gap in the tuned hybrid, with spin–orbit coupling: 1.01 eV, indirect, from a point near k = (0, 0, 0.33) to a point near k = (0, 0.33, 0). The least direct gap is 1.33 eV, at a point near k = (0, 0.32, 0). Without the coupling the band gap is 1.04 eV. The change that the coupling makes was found on a coarser k-mesh. Here k is in the reciprocal axes of the conventional cell."]}, "run_times": {"this_calculation": ["Our DFT code, r²SCAN DFPT permittivity and Born charges with their ground state (8 atoms, 100 k-points, 1,008-point k-mesh for the field's response in a reduced basis): 3.1 min on 16 vCPUs (Intel Xeon).", "pydefect, image-charge correction: 3 s on 4 vCPUs (AMD EPYC).", "Our DFT code, PBE-based global hybrid single point with band energies, 2 runs (8 atoms): 1.7 min (24 k-points, bands at 8 k-points) and 3.4 min (72 k-points, bands at 7 k-points) on 16 vCPUs (Intel Xeon).", "Our DFT code, range-separated hybrid single point, 2 runs (8 atoms): 19 s (24 k-points) and 70 s (72 k-points) on 16 vCPUs (AMD EPYC).", "Our DFT code, r²SCAN+SOC single point with band energies (8 atoms, 32 k-points, with a search for the band edges over many further k-points): 3.0 min on 16 vCPUs (Intel Xeon).", "Our DFT code, PBE-based global hybrid+SOC single point with band energies (8 atoms, 24 k-points, bands at 2 k-points): 2.4 min on 16 vCPUs (AMD EPYC)."]}}